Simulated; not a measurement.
{"formula": "AgPtAsS2", "space_group": "Cmc2_1", "property": "Bader charges", "method": {"name": "r²SCAN, with Bader's analysis of the density", "program": "our DFT code", "known_error": "In our tests on over 100 crystals, our DFT code's and VASP's mean charges of an element differed by 0.01 e in the median, and by about 0.3 e at most, in perchlorates, where our DFT code's match a calculation with all the electrons."}, "notes": ["A Bader charge is not an oxidation state: in a salt it's usually smaller, and in an alloy it also counts how the atoms share the space.", "Our own script averages the atoms' charges, and gives any maximum of the density on a bond between two like atoms of a non-metal or metalloid to those atoms.", "The values leave out spin–orbit coupling.", "The remaining notes are on the crystal's structure and ground state.", "r²SCAN puts Cu's and Ag's filled d levels too high, so such a compound's gap is typically 0.6 to 1.1 eV too narrow, and can close."], "structure": {"cell": {"a": 3.789, "b": 17.255, "c": 5.93}, "sites": [["Ag", "4a", 0, 0.0373, 0], ["Pt", "4a", 0, 0.316, 0.0099], ["As", "4a", 0, 0.2676, 0.4019], ["S", "4a", 0, 0.0989, 0.6107], ["S", "4a", 0, 0.3695, 0.6374]], "relaxed_in": "r²SCAN", "starting_structure": "a calculated one, made by putting other elements into a structure from the Materials Project or the Crystallography Open Database and relaxing it with the learned potential PET-OMat"}, "values": {"mean_charges_e": {"Ag": 0.44, "Pt": 0.08, "As": 0.56, "S": -0.54}, "mean_basin_volumes_Å3": {"Ag": 20.7, "Pt": 18.0, "As": 16.2, "S": 21.0}}, "ground_state": {"method": "r²SCAN", "program": "our DFT code", "energy_above_hull_meV_per_atom": 0, "magnetic_order": "none"}, "run_times": {"this_property": ["Our DFT code, r²SCAN single point with Bader charges (10 atoms, 240 k-points): 44 s on 4 vCPUs (AMD EPYC)."]}}